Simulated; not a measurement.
{"material": "amorphous Zn₅₀Ge₂₆Sn₂₄ oxide", "family": "amorphous oxide semiconductors", "design": {"base": "Zn", "second": "Sn", "second_percent": 24, "third": "Ge", "third_percent": 26, "fourth": null, "fourth_percent": 0}, "nominal_atomic_percent": {"Ge": 10.4, "O": 60.0, "Sn": 9.6, "Zn": 20.0}, "method": "One cell of this glass, which learned potentials quenched from the melt and DFT then relaxed. One cell's values scatter about the glass's. Springs kept the hot anions from pairing. So fast a quench leaves more disorder than a real glass has, and the composition may really crystallise or unmix. VASP then calculated the cells in r²SCAN+rVV10 at one k-point, without spin. A cell counts as relaxed if no force is over 0.15 eV/Å. A learned potential proposes how the ions follow a strain or a field, and directions in which it slides are pinned. That can leave one cell's modulus a fifth too high. The moduli are Voigt's averages, an upper bound. Neighbours are counted within 1.32 times the cation's usual distance to its three nearest anions, and their means are over the cations. The mean bond length averages each kind of bond's median. The formation energy is from the elements' crystals and molecules, whose runs had their own cutoff and k-meshes, with no correction. The electrons' responses are plain r²SCAN's. The spectrum is of independent electrons on a finer mesh, with the empty bands raised by HSE06's shift. Tauc's line is fitted where α is 30,000 to 200,000 per cm, and no gap is given where it ends well below the cells' lowest transitions. The index is at 633 nm, from ε∞ in a finite field, with that spectrum's dispersion.", "check_against_measurements": {"summary": "Against measurements on dense films and bulk glasses of oxides and oxynitrides, this method's mean error, and its root-mean-square error in a change, were: density 1% low and 5% (45 cases); Young's modulus 18% low and 21% (29 cases); index 1% high and 3% (34 cases); dielectric constant κ 3% low and 37% (76 cases); Tauc gap 13% low and 23% (31 cases, and 1 with no value). Over amorphous materials of all sorts, they were 1% high and 2% for 50 bond lengths, and 1% high and 13% for 53 coordination numbers. No formation energy or thermal conductivity was compared.", "properties": {"density": {"bar": "met", "least_change_taken_as_resolved": "12%"}, "Young's modulus": {"bar": "missed, with an error in a change of 21% (23% among films), against a bar of 11% and 64% for predicting no change", "least_change_taken_as_resolved": "26%"}, "refractive index": {"bar": "missed, with an error in a change of 4.1% among films, against a bar of 3.5% and 19% for predicting no change", "least_change_taken_as_resolved": "7%"}, "dielectric constant κ": {"bar": "missed, with an error in a change of 37% (45% among films), against a bar of 15% and 90% for predicting no change", "least_change_taken_as_resolved": "57%"}, "mean bond length": {"bar": "missed, with an error in a change of 2.7% among films, against a bar of 2% and 22% for predicting no change", "least_change_taken_as_resolved": "4%"}, "mean coordination number": {"bar": "missed, with an error in a change of 13% (15% among films), against a bar of 10% and 69% for predicting no change", "least_change_taken_as_resolved": "17%"}}}, "atoms_in_the_cell": {"Ge": 10, "O": 60, "Sn": 10, "Zn": 20}, "density_g_per_cm3": 5.635, "youngs_modulus_gpa": 101.486, "mean_coordination": 4.7, "mean_bond_length_angstrom": 1.969, "formation_energy_ev_per_atom": -1.709, "bulk_modulus_gpa": 76.237, "shear_modulus_gpa": 39.701, "failures": [], "structure_from_the_learned_potential": {"cubic_cell_side_angstrom": 10.754, "positions_angstrom": {"Ge": [[6.069, 8.027, 6.639], [4.182, 10.673, 4.422], [1.744, 3.604, 6.229], [7.969, 0.112, 1.237], [0.679, 4.626, 3.413], [10.096, 0.499, 7.974], [4.217, 4.876, 10.577], [4.352, 7.38, 2.602], [8.548, 3.194, 4.281], [4.462, 4.173, 7.501]], "O": [[8.202, 6.559, 10.538], [0.667, 8.44, 3.497], [3.678, 7.856, 4.139], [6.985, 3.842, 3.883], [6.106, 9.827, 6.957], [7.08, 4.233, 1.347], [5.866, 8.222, 2.175], [2.332, 5.477, 3.614], [6.986, 3.219, 9.447], [7.817, 9.548, 0.069], [10.704, 10.484, 6.525], [0.31, 5.684, 1.885], [2.835, 9.985, 5.369], [4.188, 2.528, 8.166], [7.238, 7.817, 7.973], [6.541, 7.333, 5.147], [6.071, 4.525, 7.057], [0.704, 4.634, 7.206], [4.461, 1.324, 5.45], [0.642, 0.408, 9.19], [1.692, 1.992, 6.976], [9.866, 3.573, 3.137], [3.435, 0.095, 2.842], [8.335, 9.91, 2.666], [2.739, 5.499, 0.575], [9.442, 2.107, 7.963], [5.399, 6.131, 10.548], [0.271, 8.571, 0.769], [5.858, 10.106, 4.261], [8.799, 4.775, 8.418], [8.902, 9.996, 8.284], [2.756, 8.247, 9.394], [6.87, 1.684, 6.719], [3.504, 0.883, 10.559], [0.063, 5.922, 4.564], [1.785, 7.538, 6.511], [1.56, 3.191, 9.611], [0.525, 0.609, 3.821], [8.29, 7.046, 2.885], [5.024, 5.753, 2.736], [8.409, 9.46, 5.184], [9.907, 3.726, 10.644], [0.711, 6.137, 9.803], [4.314, 2.693, 2.908], [5.491, 8.731, 9.913], [8.433, 1.466, 4.235], [9.929, 7.115, 7.278], [5.977, 0.589, 9.106], [1.197, 3.308, 4.628], [1.388, 0.652, 1.345], [3.379, 4.3, 6.108], [1.496, 3.268, 1.938], [3.189, 8.088, 1.467], [3.769, 5.133, 8.808], [8.832, 3.892, 5.883], [3.41, 10.661, 8.075], [9.497, 0.909, 0.956], [4.359, 3.225, 0.301], [6.583, 1.189, 1.296], [4.493, 7.582, 7.187]], "Sn": [[7.028, 9.662, 8.966], [8.094, 4.549, 10.487], [2.392, 1.52, 8.919], [7.666, 3.321, 7.518], [0.939, 4.472, 0.353], [5.084, 0.886, 7.298], [1.802, 7.436, 0.189], [3.06, 1.781, 1.63], [7.219, 8.563, 3.698], [1.796, 7.211, 4.567]], "Zn": [[1.416, 0.588, 5.533], [5.788, 2.005, 10.389], [4.52, 7.196, 9.084], [9.836, 5.52, 6.167], [3.902, 4.408, 3.574], [6.214, 2.791, 2.389], [10.714, 1.827, 2.306], [7.206, 0.398, 5.312], [10.104, 7.447, 2.283], [3.915, 9.819, 10.027], [6.697, 7.635, 0.463], [9.528, 8.826, 6.604], [2.997, 8.931, 7.081], [1.036, 6.537, 7.938], [9.631, 10.556, 4.119], [8.744, 6.775, 8.727], [0.107, 10.432, 0.219], [1.592, 9.978, 2.758], [10.513, 3.577, 8.674], [7.059, 5.535, 2.796]]}}, "structure_relaxed_by_dft": {"cubic_cell_side_angstrom": 10.72, "positions_angstrom": {"Ge": [[6.048, 7.97, 6.624], [4.165, 10.62, 4.399], [1.745, 3.597, 6.204], [7.938, 0.104, 1.243], [0.682, 4.624, 3.389], [10.063, 0.497, 7.935], [4.214, 4.861, 10.563], [4.329, 7.367, 2.582], [8.516, 3.187, 4.261], [4.46, 4.177, 7.472]], "O": [[8.213, 6.541, 10.544], [0.642, 8.438, 3.477], [3.661, 7.865, 4.118], [6.933, 3.828, 3.903], [6.086, 9.776, 6.934], [7.072, 4.182, 1.364], [5.846, 8.214, 2.164], [2.33, 5.481, 3.61], [6.937, 3.223, 9.418], [7.808, 9.506, 0.067], [10.669, 10.464, 6.474], [0.319, 5.701, 1.863], [2.812, 9.947, 5.35], [4.187, 2.526, 8.135], [7.205, 7.759, 7.974], [6.524, 7.284, 5.124], [6.071, 4.543, 7.029], [0.714, 4.624, 7.19], [4.443, 1.311, 5.429], [0.65, 0.401, 9.147], [1.696, 1.986, 6.959], [9.824, 3.588, 3.113], [3.431, 0.086, 2.811], [8.344, 9.846, 2.648], [2.731, 5.499, 0.572], [9.405, 2.106, 7.942], [5.428, 6.085, 10.514], [0.246, 8.557, 0.756], [5.85, 10.066, 4.239], [8.779, 4.764, 8.406], [8.879, 9.951, 8.254], [2.737, 8.208, 9.362], [6.846, 1.694, 6.677], [3.513, 0.875, 10.537], [0.057, 5.916, 4.547], [1.777, 7.527, 6.493], [1.569, 3.182, 9.588], [0.532, 0.629, 3.785], [8.251, 7.003, 2.877], [4.992, 5.731, 2.713], [8.388, 9.422, 5.167], [9.873, 3.695, 10.627], [0.686, 6.113, 9.769], [4.279, 2.683, 2.931], [5.468, 8.697, 9.892], [8.415, 1.453, 4.179], [9.91, 7.092, 7.264], [5.996, 0.597, 9.068], [1.193, 3.296, 4.605], [1.375, 0.672, 1.315], [3.386, 4.299, 6.062], [1.485, 3.285, 1.944], [3.167, 8.093, 1.445], [3.748, 5.121, 8.787], [8.815, 3.875, 5.866], [3.411, 10.625, 8.06], [9.447, 0.931, 0.936], [4.326, 3.204, 0.315], [6.531, 1.157, 1.316], [4.464, 7.527, 7.159]], "Sn": [[7.007, 9.618, 8.938], [8.065, 4.534, 10.466], [2.402, 1.512, 8.9], [7.645, 3.316, 7.499], [0.932, 4.461, 0.348], [5.078, 0.874, 7.272], [1.77, 7.41, 0.192], [3.043, 1.789, 1.632], [7.201, 8.526, 3.69], [1.777, 7.214, 4.552]], "Zn": [[1.421, 0.613, 5.494], [5.764, 1.987, 10.369], [4.515, 7.157, 9.059], [9.797, 5.512, 6.147], [3.9, 4.397, 3.639], [6.174, 2.762, 2.41], [10.656, 1.841, 2.286], [7.191, 0.4, 5.278], [10.038, 7.44, 2.25], [3.887, 9.764, 10.049], [6.695, 7.613, 0.473], [9.529, 8.789, 6.573], [2.983, 8.913, 7.085], [1.057, 6.51, 7.915], [9.632, 10.496, 4.102], [8.749, 6.764, 8.728], [0.085, 10.411, 0.202], [1.593, 9.947, 2.722], [10.492, 3.567, 8.649], [7.016, 5.506, 2.797]]}}, "run_times": ["melt and quench on the learned potential PET-MAD-S 1.6 (with VASP's single points, to correct its pressure), 6 runs (100 atoms): 3,452 to 4,322 s each on 16 vCPUs (AMD EPYC).", "r²SCAN+rVV10 relaxation in VASP, 6 runs (100 atoms): 964 to 14,546 s each on 16 vCPUs (AMD EPYC).", "r²SCAN response to a field in VASP, 4 runs (100 atoms): 3,246 to 4,361 s each on 16 vCPUs (AMD EPYC).", "r²SCAN+rVV10 force constants in VASP, 4 runs (100 atoms): 1,994 to 2,431 s each on 16 vCPUs (AMD EPYC, Intel Xeon).", "r²SCAN+rVV10 elastic constants in VASP, 6 runs (100 atoms): 2,174 to 3,754 s each on 16 vCPUs (AMD EPYC, Intel Xeon).", "HSE06 levels in VASP, 4 runs (100 atoms): 312 to 520 s each on 16 vCPUs (AMD EPYC).", "r²SCAN optical spectrum in VASP, 4 runs (100 atoms): 2,108 to 3,980 s each on 16 vCPUs (AMD EPYC, Intel Xeon)."]}